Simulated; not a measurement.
{"formula": "CeCd3P3", "space_group": "P6_3/mmc", "property": "altermagnetism and spin splitting", "method": {"name": "r²SCAN", "program": "dft", "known_error": "Its classing of a given order agreed with a second analysis for all 137 antiferromagnets in our tests, so it is as sure as the calculated order and structure."}, "notes": ["These values belong to the calculated collinear order, which may well not be the real one, and another order would have others.", "The remaining notes are on the crystal's structure and ground state.", "r²SCAN leaves the 4f electron of trivalent Ce at the Fermi level, which can make an insulator a metal. A partly filled 4f shell has several states in r²SCAN, and a calculation can end in one that is up to 0.1 eV per atom above the lowest.", "In our tests on intermetallic compounds and pnictides of trivalent Ce, HSE06 narrowed the gap in over a third, and widened it in most others. So the gap in r²SCAN can be too wide as well as too narrow.", "r²SCAN can choose the wrong magnetic order, or give one to a crystal that really has none."], "caution": "Some of these results are doubtful; see the notes after them.", "values": {"is_altermagnet": false, "largest_spin_moment_within_a_sphere_μB": 1.01, "best_other_order_less_best_altermagnet_meV_per_magnetic_atom": -0.9}, "structure": {"cell": {"a": 4.296, "c": 21.093}, "sites": [["Ce", "2a", 0, 0, 0], ["Cd", "2c", "1/3", "2/3", 0.25], ["Cd", "4f", "1/3", "2/3", 0.6271], ["P", "2d", "1/3", "2/3", 0.75], ["P", "4f", "1/3", "2/3", 0.0782]], "relaxed_in": "r²SCAN", "starting_structure": "a calculated one, made by putting other elements into a structure from the Materials Project or the Crystallography Open Database and relaxing it with the learned potential PET-OMat"}, "ground_state": {"method": "r²SCAN", "program": "dft", "energy_above_hull_meV_per_atom": 0, "magnetic_order": "antiferromagnetic", "kind_of_order_is_decided_in_this_method": false}, "notes_on_the_results": {"notes": ["In the calculated order, spins are opposed in 2/3 of the Ce–Ce pairs at 4.30 Å. The real crystal's pattern can be another.", "It isn't an altermagnet, since a translation takes one spin's atoms to the other's, which makes the two spins' bands the same at every k-point. Of the orders that were searched, the best altermagnet lies within 1 meV per Ce of it, which is too close to rank. That compares the best order of each sort on the structure and k-points of the search's rougher runs, and so leaves out what each gains by relaxing.", "The remaining notes are on the crystal's structure and ground state.", "The magnetic order is undecided, since the lowest states are too close to rank with confidence.", "The gap depends on the order: in r²SCAN and on the same k-points, another state, with a net moment of 1.0 μB per formula unit, has a gap that is 0.08 eV narrower."]}}